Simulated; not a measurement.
{"step": "Si3H8* → SiH3SiH2* + SiH3*", "covered_by": "CH2CHCH2*, 4 in the cell, or 3.4 a nm²", "face": "CoSi(100)", "about": "Part of a network of reactions for the thermal atomic layer deposition of CoSi on itself. The slab was cut from the crystal at rev-vdW-DF2's lattice (a = 4.419 Å), and is 7.5 Å thick, with its lowest 50% of atoms held and Co and Si outermost. In rev-vdW-DF2 it had the lowest surface energy, by only 1 to 3%, of 29 endings of 6 low-index faces that aren't polar, each in its smallest cell, at chemical potentials midway between those of the film's equilibria with its two neighbouring solids. In rev-vdW-DF2's tests of this slab with Cl, CO and an adatom, a finer k-mesh than the energies' moved an energy of adsorption by up to 0.008 eV (0.5%), a wider cell (where the site was the same) by 0.005 eV (0.3%), and more held layers by 0.01 eV (0.7%), where the percentages are of those energies' mean size. The clean slab has no moment in rev-vdW-DF2, but r²SCAN+rVV10 has a magnetic state that is 20 meV an atom lower, which isn't used.", "method": "Plane-wave PAW DFT in our DFT code. rev-vdW-DF2 made the structures and vibrations, from starts that learned potentials proposed, and r²SCAN+rVV10, optB88-vdW and RPBE are single points on those structures. optB88-vdW is close kin to rev-vdW-DF2, so their agreement shows little. RPBE has no dispersion, so it binds large fragments too weakly, to the slab and to each other. A star marks what is adsorbed. Energies are electronic, with no zero-point energy unless they say so. PET-MAD ran with D3 dispersion. The slab is Co48Si48, with its lowest 48 atoms held, in a cell of 1.17 nm² by 25 Å, with a dipole correction. Its k-mesh is 2×2 shifted for structures and 3×3 for energies, which are extrapolated from a Gaussian smearing of 0.2 eV. Each energy had a search for lower electronic states. rev-vdW-DF2's also tested for a magnet, and the other methods have spin only where it found one. In a bond or a structure the slab's atoms are marked (s) and the layer's (l), and z is from the slab's highest atom under the layer alone. Atoms count as bonded within 1.22 times the sum of their covalent radii plus 0.1 Å, and hollows of different stacking aren't told apart. Wavenumbers are with the slab held still, so by the reduced mass the stretch of a bond to one of its atoms is too low, by up to about half where that atom is much the lighter. The layer is held still too, so the stretch of a heavy atom's bond to one of its light atoms can be several times too low. The layer's copies are spectators, and whatever the equation names is added to them. Every structure has that same count, which stay whole on the slab but are arranged anew, and its energy is taken against the layer alone, as its own search arranged it, which needn't be the lowest way. What is added can squeeze the spectators into the rest of a small cell, which can cost more than on a wide face at this coverage. Only a metal atom that is added, bare or in a complex, may bond to spectators, and not if one of its ligands is their like. Any other bond to one counts as another species, and so as another step. Whether such a layer would form, or last at a process's temperature, isn't tested here. Each reactant and product is at its lowest found, in a cell of its own with the whole layer. But Si3H8* was sought by landing the free molecule, so a lower form may lie behind a barrier. A path may pass through such a form, and the values still count from the given one.", "the_layer_alone_in_rev-vdW-DF2": {"copies_by_their_bonds": {"C to 1 Co (×2); C to 1 Si": 4}}, "search": "The learned potential PET-MAD began 18 scans and 40 guesses with the bonds half made, tried tops in 112 further arrangements of the spectators, and refined the lowest. Another search began from a low pose of Si3H8* that DFT had relaxed, and DFT also tried pulling that apart. DFT tried only the lowest few paths, and a lower one may exist. Moves between sites, of the spectators too, are taken to be faster than the step.", "known_errors": ["Against 15 barriers of small molecules on Ru, Rh, Ir and NiAl, derived from measurements (three are those of functionals that match molecular beams, one of them RPBE), the mean absolute error was 0.41 eV (46% of the mean size) in rev-vdW-DF2, 0.50 (55%) in r²SCAN+rVV10, 0.35 (39%) in optB88-vdW and 0.16 (18%) in RPBE. On average rev-vdW-DF2 put the 7 from the gas 0.56 eV (77%) too low, the 5 splittings on the surface 0.29 eV (31%) too low and the 3 recombinations 0.28 eV (22%) too high. In rev-vdW-DF2, 29 differences between them of over 0.2 eV (0.87 on average) were 58% off, and 86% had the right sign. So rev-vdW-DF2 missed our pass mark (0.2 eV and 25%, with differences under 50% off and 85% right in sign). RPBE met it. Trends between faces are barely tested. No measured case had a halogen, a precursor or a large ligand, or was on Mo or a silicide.", "That check is of clean faces. Among spectators only two values were checked, water's binding among O on Ru and CO's barrier to burning among O on Rh (with 0.44 of a layer, against the measured 0.5), and the mean absolute error was 0.18 eV (20% of the mean size) in rev-vdW-DF2, 0.33 (37%) in r²SCAN+rVV10, 0.18 (21%) in optB88-vdW and 0.27 (30%) in RPBE. These are too few for a pass.", "A lower arrangement may exist. A fragment that is no step's reactant has seldom had such a start.", "Of 161 random states and tops on covered faces, a search twice as long from another seed found one lower by over 0.1 eV for 29 (18%), by 1.12 eV at most, and only a higher one for 25. It found one for 1 of the 2 that had none.", "In 14 random cases with no spin in the narrower cells, VASP's r²SCAN+rVV10 gave the saddles' heights over their two ends within 0.008 eV of this program's on average (1.0% of their mean size), and 0.04 eV at worst."], "outcome": "The top is a saddle that was converged on DFT's forces, with a negative curvature along its mode. DFT relaxations from its two sides gave the structures before and after it. Those could stop at 0.05 eV/Å, so either may be a shelf and no true minimum.", "top_above_the_reactants_eV": {"covered": {"rev-vdW-DF2": 2.32, "r²SCAN+rVV10": 2.51, "optB88-vdW": 2.42, "RPBE": 2.37, "range": "0.19 eV, 8% of their mean size (0.19 eV without RPBE)"}, "clean": {"rev-vdW-DF2": 0.4, "r²SCAN+rVV10": 0.49, "optB88-vdW": 0.37, "RPBE": 0.44}}, "top_above_the_free_molecule_eV": {"covered": {"rev-vdW-DF2": 0.67, "r²SCAN+rVV10": 0.45, "optB88-vdW": 0.93, "RPBE": 2.73, "range": "2.28 eV, 191% of their mean size (0.48 eV without RPBE)", "signs": "agree"}, "clean": {"rev-vdW-DF2": -3.07, "r²SCAN+rVV10": -3.52, "optB88-vdW": -2.78, "RPBE": -1.66}}, "top_above_the_products_eV": {"covered": {"rev-vdW-DF2": 2.98, "r²SCAN+rVV10": 3.35, "optB88-vdW": 2.96, "RPBE": 2.48, "range": "0.87 eV, 30% of their mean size (0.39 eV without RPBE)"}, "clean": {"rev-vdW-DF2": 0.73, "r²SCAN+rVV10": 0.91, "optB88-vdW": 0.56, "RPBE": 0.7}}, "reaction_energy_eV": {"covered": {"rev-vdW-DF2": -0.67, "r²SCAN+rVV10": -0.84, "optB88-vdW": -0.54, "RPBE": -0.11, "range": "0.73 eV, 135% of their mean size (0.30 eV without RPBE)", "signs": "agree"}, "clean": {"rev-vdW-DF2": -0.33, "r²SCAN+rVV10": -0.43, "optB88-vdW": -0.19, "RPBE": -0.26}}, "rise_of_the_top_from_the_clean_face_eV": {"rev-vdW-DF2": 3.74, "r²SCAN+rVV10": 3.97, "optB88-vdW": 3.71, "RPBE": 4.39, "range": "0.68 eV, 17% of their mean size (0.26 eV without RPBE)", "signs": "agree"}, "entrance": "PET-MAD pressed the molecule through the layer onto the slab and lifted it off in several ways, and DFT relaxed only the highest point of the lowest one or two, with the height of its centre held and springs that keep its bonds from stretching far, which can raise it. A point whose layer then moved by over 0.8 Å is passed over, so the easiest way in may be lower. It lay 5.1 Å from the slab, and at -0.27 eV against the free molecule in rev-vdW-DF2. So no clear barrier over the gas was seen, but the potential may hide one further in.", "rates": {"about": "By transition-state theory, at kT/h over the highest in free energy of the top and the two sides, with no tunnelling, diffusion or count of equivalent paths. Where two fragments meet, a constant is per site, and is to be multiplied by both coverages. The adsorbate's atoms vibrate harmonically on a rigid slab, with imaginary modes and those under 50 cm⁻¹ raised to that, which understates the entropy of what is loosely bound. They leave out the layer's own vibrations and the entropy of its arrangements.", "°C": [200, 300, 400], "forward": {"rev-vdW-DF2_zero_point_change_to_the_top_eV": -0.01, "rev-vdW-DF2_prefactor_over_the_top_at_300_°C_per_s": "3.8e+11", "log10_rate_constant_per_s": {"rev-vdW-DF2": [-12.9, -8.7, -5.7], "r²SCAN+rVV10": [-15.0, -10.4, -7.1], "optB88-vdW": [-14.0, -9.6, -6.4], "RPBE": [-13.5, -9.2, -6.1], "range": [2.1, 1.7, 1.4], "range_without_RPBE": [2.1, 1.7, 1.4]}}, "backward": {"rev-vdW-DF2_zero_point_change_to_the_top_eV": 0.0, "rev-vdW-DF2_prefactor_over_the_top_at_300_°C_per_s": "2.6e+12", "log10_rate_constant_per_s": {"rev-vdW-DF2": [-19.3, -13.8, -9.9], "r²SCAN+rVV10": [-23.2, -17.0, -12.6], "optB88-vdW": [-19.1, -13.6, -9.7], "RPBE": [-14.0, -9.4, -6.2], "range": [9.2, 7.6, 6.4], "range_without_RPBE": [4.1, 3.4, 2.9]}}, "from_the_gas": {"about": "Of an ideal gas that is trapped at every collision, and then either leaves or takes this step, on 15 sites a nm². It assumes a free way to where the path begins, which may be a ready hole in the layer, so the real chance may be orders of magnitude lower.", "collisions_per_site_and_s_at_10_Pa": [8400.0, 7600.0, 7000.0], "log10_chance_per_collision_if_the_way_in_is_free": {"rev-vdW-DF2": [-15.1, -13.8, -12.8], "r²SCAN+rVV10": [-12.8, -11.8, -11.2], "optB88-vdW": [-17.9, -16.1, -14.8], "RPBE": [-37.1, -31.9, -28.2], "range": [24.3, 20.1, 17.0], "range_without_RPBE": [5.1, 4.3, 3.6]}}}, "in_rev-vdW-DF2": {"apart": {"Si3H8*": "Si to 1 Co and 1 Si (×2); H to 1 Co (×2)", "SiH3SiH2*": "Si to 1 Co and 1 Si (×2); H to 1 Co", "SiH3*": "Si to 2 Co and 1 Si; H to 1 Co"}, "along_the_path": {"before": {"eV_against_the_top_on_the_structures_mesh": -0.71, "parting_Si1–Si5_Å": 2.6, "bonded": "Si to 1 Co and 1 Si (×2); H to 1 Co (×3); Si to 1 Co"}, "top": {"eV_against_the_top_on_the_structures_mesh": 0.0, "parting_Si1–Si5_Å": 3.55, "bonded": "Si to 1 Co and 1 Si; H to 1 Co (×3); Si to 1 Co and 2 Si; Si to 1 Co"}, "after": {"eV_against_the_top_on_the_structures_mesh": -0.15, "parting_Si1–Si5_Å": 4.05, "bonded": "Si to 1 Co and 1 Si (×2); H to 1 Co (×3); Si to 1 Co and 2 Si"}}, "at_the_top": {"bonds_to_the_slab_Å": {"Si1–Si(s)": [2.32], "Si1–Co(s)": [2.35], "H4–Co(s)": [1.6], "Si5–Co(s)": [2.15], "Si5–Si(s)": [2.68, 2.91], "H6–Co(s)": [1.53], "Si8–Co(s)": [2.31], "H11–Co(s)": [1.51]}, "own_bonds_Å": {"Si1–H2": 1.5, "Si1–H3": 1.5, "Si1–H4": 1.66, "Si5–H6": 1.81, "Si5–H7": 1.51, "Si5–Si8": 2.34, "Si8–H9": 1.5, "Si8–H10": 1.5, "Si8–H11": 1.81}, "bader_charge_e": -0.02, "bader_charges_e": {"Si1": 1.64, "Si5": 0.94, "Si8": 1.71}, "work_function_eV": {"the_layer_alone": 4.07, "with_it": 4.22}, "wavenumbers_cm-1": "135i 129 180 190 198 233 301 308 358 426 443 451 478 499 570 580 645 682 719 724 811 855 903 934 1258 1567 1816 1886 2025 2090 2107 2112 2124", "to_the_nearest_spectators_Å": ["Si8–H(l) 2.64", "Si8–H(l) 2.81", "Si1–H(l) 2.92"], "structure_Å": "Si1 0.00 0.00 1.81; H2 0.39 1.24 2.57; H3 -0.37 -1.06 2.81; H4 1.50 -0.53 1.34; Si5 -2.86 2.10 1.62; H6 -1.39 2.98 1.06; H7 -2.71 2.85 2.93; Si8 -4.25 0.23 1.85; H9 -3.43 -0.69 2.71; H10 -5.18 0.80 2.88; H11 -5.45 -0.99 1.25; Si(s) -1.15 0.40 -0.16; Co(s) 1.08 -0.56 -0.20; Si(s) -3.70 1.02 -0.95; Si(s) -4.21 3.52 -0.20; Co(s) -2.01 2.57 -0.28; Co(s) -5.10 -0.54 -0.15; H(l) -6.32 1.87 1.99; H(l) -4.51 -2.48 2.57; H(l) 1.08 -2.66 2.36"}}, "notes": ["In RPBE the reactant lies above the free molecule at this structure, so barriers and rates from that state mean little there."], "doubts": ["Some of these results are doubtful; see the notes after them."], "notes_on_the_results": {"doubts": ["On PET-MAD 19 of 56 starts of Si3H8* broke up, so it may split where it reaches the slab, as most of those starts put it in a ready hole in the layer. Its state is only the lowest that stayed whole.", "In rev-vdW-DF2 2 of 4 starts of Si3H8* on the clean face didn't stay as they were. The lowest of those became SiH3SiH2SiH2* + H*, 0.19 eV above the given state, which may be short-lived.", "On PET-MAD 58 of 112 starts of Si3H8* on the clean face broke up, so it may split as it lands. Its state is only the lowest that stayed whole."]}, "run_times": ["a search for a fragment's layers with the learned potential PET-MAD (176 atoms): 5,891 s on 16 vCPUs (AMD EPYC).", "anneals by molecular dynamics, and relaxations with a learned potential, and not DFT (128 atoms): 136 s on one shared H100.", "relaxations with a learned potential, and not DFT (128 atoms): 2 s on one shared H100.", "rev-vdW-DF2 relaxation of a slab in our DFT code, 5 runs (128 atoms): 134 to 480 s each on 16 vCPUs (AMD EPYC).", "rev-vdW-DF2 single point on a slab in our DFT code, with a search for lower electronic states, 4 runs (128 to 139 atoms): 40 to 1,143 s each on 16 vCPUs (AMD EPYC, Intel Xeon).", "a search for a fragment's poses with the learned potential PET-MAD (107 atoms): 1,563 s on 16 vCPUs (AMD EPYC).", "a search for a step's saddles with the learned potential PET-MAD, 3 runs (107 to 139 atoms): 1,217 to 3,562 s each on 16 vCPUs (AMD EPYC).", "a search for a fragment's poses among spectators with the learned potential PET-MAD (139 atoms): 1,706 s on 16 vCPUs (AMD EPYC).", "rev-vdW-DF2 search for a saddle and its ends in our DFT code, with the learned potential PET-MAD choosing the steps, 3 runs (139 atoms): 732 to 1,255 s each on 16 vCPUs (AMD EPYC, Intel Xeon).", "r²SCAN+rVV10 single point on a slab in our DFT code, with a search for lower electronic states, 2 runs (128 to 139 atoms): 169 to 271 s each on 16 vCPUs (AMD EPYC, Intel Xeon).", "optB88-vdW single point on a slab in our DFT code, with a search for lower electronic states, 2 runs (128 to 139 atoms): 53 to 144 s each on 16 vCPUs (AMD EPYC, Intel Xeon).", "RPBE single point on a slab in our DFT code, with a search for lower electronic states, 2 runs (128 to 139 atoms): 55 to 115 s each on 16 vCPUs (AMD EPYC, Intel Xeon).", "rev-vdW-DF2 force constants of an adsorbate by finite differences in our DFT code, 2 runs (139 atoms): 394 to 1,828 s each on 16 vCPUs (AMD EPYC, Intel Xeon)."]}